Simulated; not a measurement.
{"formula": "Ba3WO6", "space_group": "P2_1/c", "property": "refractive index and optical absorption", "method": {"name": "r²SCAN by independent particles, moved to HSE06's gap, without excitons, local fields, phonons or spin–orbit coupling", "program": "dft", "known_error": "In our tests on 54 crystals with direct gaps over 1.2 eV, it missed the refractive index measured below the gap by 3% on average, while Abbe numbers were about a quarter too high, and absorption near the edge was often only half the measured."}, "notes": ["If p, d or f levels of W form a band edge, spin–orbit coupling mixes them, which can brighten a weak or forbidden transition, though not one that parity forbids, and can shrink the spread between polarisations.", "The onsets share the error of HSE06's gap. In our tests on 35 oxides of early transition metals to which it gave over 4 eV, HSE06's gap was always wider than the measured one, mostly an edge of absorption, by 1.0 eV on average.", "The remaining notes are on the crystal's structure and ground state.", "In a wide-gap oxide of Ti, V, Nb, Ta, Mo or W, the gap in r²SCAN is typically 0 to 15% below the measured edge of absorption, by our tests."], "values": {"refractive_index_at_long_wavelengths": 2.03, "electronic_permittivity": 4.13, "refractive_index_at_589_nm": 2.08, "refractive_index_at_589_nm_by_polarisation": {"at 46° from c": 2.07, "along b": 2.09, "at 11° from a": 2.09}, "birefringence_at_long_wavelengths": 0.016, "birefringence_at_589_nm": 0.017, "abbe_number": 27, "onset_of_direct_absorption_at_1_per_μm_eV": 4.69, "onset_above_band_gap_eV": 0.42, "onset_of_direct_absorption_at_10_per_μm_eV": 5.03, "direct_absorption_at_589_nm_per_μm": 0, "efficiency_of_an_ideal_solar_cell_0.5_μm_thick_by_direct_absorption_percent": 0.0}, "structure": {"cell": {"a": 6.153, "b": 6.293, "c": 10.643, "beta": 124.6}, "sites": [["Ba", "2a", 0, 0, 0], ["Ba", "4e", 0.2588, 0.0385, 0.7479], ["W", "2d", 0.5, 0, 0.5], ["O", "4e", 0.2006, 0.0383, 0.2911], ["O", "4e", 0.2904, 0.6759, 0.0413], ["O", "4e", 0.3897, 0.2515, 0.0584]], "relaxed_in": "r²SCAN", "starting_structure": "a calculated one from the Alexandria database"}, "ground_state": {"method": "r²SCAN", "program": "dft", "energy_above_hull_meV_per_atom": 27, "magnetic_order": "none"}, "notes_on_the_results": {"notes": ["Every transition is moved up by 1.00 eV, which makes the least direct gap 4.39 eV, as in HSE06. The band gap in HSE06 is 4.27 eV, and without phonons nothing is absorbed between the two.", "The transition across r²SCAN's least direct gap, at Γ, is forbidden or nearly so: its Kane energy 2|p|²/m is under 0.01 eV. The first transition at that point whose mean Kane energy is 1 eV or more lies 0.94 eV higher.", "Some polarisation reaches 1 per μm at 4.65 eV, and at 4.74 eV all of them do, a spread of 0.09 eV. The first polarisation lies along b and the last along c, 90° apart.", "Up to 11 eV, the mean ε₂, smoothed, has peaks of 7.7 at 5.9 eV, 3.2 at 7.2 eV and 4.5 at 8.7 eV.", "The remaining notes are on the crystal's structure and ground state.", "The crystal lies 27 meV per atom above another structure of this formula, one built by analogy with a form of Sr₃WO₆, in space group P1."]}, "run_times": {"this_property": ["HSE06 single point with band energies (20 atoms, 18 k-points, bands at 9 k-points): 32 s on 16 vCPUs (AMD EPYC).", "r²SCAN single point with independent-particle optics, 2 runs (20 atoms, 60 k-points): 32 s (1 k-point for the optics, 74 empty bands) and 13 min (109 empty bands) on 4 vCPUs (AMD EPYC).", "Together these used 65 vCPU-minutes."]}}